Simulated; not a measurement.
{"formula": "C10H22O4", "space_group": "P2_1/c", "property": "effective masses", "method": {"name": "r²SCAN+rVV10 without spin–orbit coupling or phonons, as the bare bands' conductivity masses, averaged over each edge's carriers at 300 K", "program": "The DFT code and BoltzTraP2 26.3.1"}, "notes": ["A carrier's mass is the harmonic mean over directions.", "The distance to the next band is the least at one k-point, among the states within 0.1 eV of the edge.", "Values are capped at 50 mₑ. A heavier mass is only rough, and the interpolation's noise can make it far too light.", "Coordinates of k are in the reciprocal axes of the conventional cell.", "The remaining notes are on the crystal's structure and ground state.", "In a crystal of molecules, the gap in r²SCAN+rVV10 was typically 35 to 45% narrower than by G₀W₀ in our tests."], "structure": {"cell": {"a": 8.378, "b": 6.804, "c": 9.488, "beta": 101.62}, "sites": [["C", "4e", 0.0171, 0.1059, 0.4815], ["C", "4e", 0.1252, 0.7036, 0.1211], ["C", "4e", 0.2804, 0.721, 0.0632], ["C", "4e", 0.4197, 0.6844, 0.6697], ["C", "4e", 0.4177, 0.2054, 0.8771], ["H", "4e", 0.0188, 0.6261, 0.7379], ["H", "4e", 0.0673, 0.1496, 0.0985], ["H", "4e", 0.1209, 0.1074, 0.4266], ["H", "4e", 0.1512, 0.6157, 0.22], ["H", "4e", 0.2564, 0.6962, 0.462], ["H", "4e", 0.3172, 0.5729, 0.0377], ["H", "4e", 0.3182, 0.1392, 0.7997], ["H", "4e", 0.3916, 0.5296, 0.6834], ["H", "4e", 0.3875, 0.1393, 0.3857], ["H", "4e", 0.4279, 0.7474, 0.2757], ["H", "4e", 0.4208, 0.1382, 0.9823], ["O", "4e", 0.0598, 0.2087, 0.6142], ["O", "4e", 0.0734, 0.6053, 0.6569]], "relaxed_in": "r²SCAN+rVV10", "starting_structure": "a measured one from the Crystallography Open Database"}, "values": {"electron_mass_mₑ": 3.5, "electron_masses_by_direction_mₑ": {"along [101]": 2.1, "along b": 4.2, "at 9° from [10−1]": 7.1}, "electron_density_of_states_mass_mₑ": 4.9, "effective_density_of_conduction_states_at_300_K_per_cm3": 2.7e+20, "conduction_bottom_at": "Γ", "distance_to_the_next_conduction_band_eV": 0.08, "hole_mass_mₑ": 6.1, "hole_masses_by_direction_mₑ": {"along b": 2.2, "at 2° from a": 31, "at 2° from the normal to the ab plane": "over 50"}, "hole_density_of_states_mass_mₑ": 12, "effective_density_of_valence_states_at_300_K_per_cm3": 1e+21, "valence_top_at": "zone-boundary point k = (0, 0.5, 0.5)", "distance_to_the_next_valence_band_eV": 0.0}, "ground_state": {"method": "r²SCAN+rVV10", "program": "dft", "energy_above_hull_meV_per_atom": 103, "magnetic_order": "none"}, "notes_on_the_results": {"notes": ["Holes, whose edge lies at the zone-boundary point k = (0, 0.5, 0.5): 2.21 mₑ along b, 30.6 at 2° from a and 91 at 2° from the normal to the ab plane, with a harmonic mean of 6.06. Their density-of-states mass, with all bands and valleys, is 11.9 mₑ. Two bands meet at the edge, to within 5 meV.", "The remaining notes are on the crystal's structure and ground state.", "Its volume ends 6% smaller than in the measured structure from which it began. The calculation leaves out thermal and zero-point expansion."], "on_the_method": {"known_error": "We have no test on crystals of molecules or on bands as narrow as its electrons' and holes', whose masses depend strongly on the functional, and whose real carriers often hop as small polarons."}}, "run_times": {"this_property": ["r²SCAN+rVV10 single point with band energies, 7 runs (72 atoms, 18 k-points): from 9 s (bands at 2 k-points) to 76 s (bands at 320 k-points) on 16 vCPUs (Intel Xeon), summing to 4.1 min.", "BoltzTraP2, band interpolation and Boltzmann transport (72 atoms, 7 bands, 697 irreducible k-points): 16 s on 4 vCPUs (AMD EPYC).", "Together these used 66 vCPU-minutes."]}}